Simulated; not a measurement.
{"formula": "Nb2O3", "space_group": "C2/c", "property": "band gap", "method": {"name": "HSE06, without phonons or spin–orbit coupling", "program": "dft", "known_error": "In our tests HSE06 closed several narrow gaps, of up to 0.3 eV, and an optical one of 0.75 eV. A zero can also be false where the real crystal has a lower symmetry."}, "notes": ["The calculation keeps the crystal's symmetry, so it could miss a gap that needs orbitals or charges to order, or atoms to pair."], "caution": "The crystal's structure or ground state is in some doubt; see the notes after the results.", "structure": {"cell": {"a": 9.343, "b": 5.236, "c": 5.179, "beta": 116.91}, "sites": [["Nb", "8f", 0.0833, 0.2096, 0.032], ["O", "4e", 0, 0.4497, 0.25], ["O", "8f", 0.1802, 0.1351, 0.74]], "relaxed_in": "r²SCAN", "starting_structure": "a calculated one from the Alexandria database"}, "values": {"band_gap_eV": 0.0}, "ground_state": {"method": "r²SCAN", "program": "dft", "energy_above_hull_meV_per_atom": 39, "band_gap_eV": 0.0, "magnetic_order": "none"}, "notes_on_the_results": {"notes": ["The valence and conduction bands overlap, by at least 0.33 eV.", "The remaining notes are on the crystal's structure and ground state.", "The crystal lies 39 meV per atom above another structure of this formula, one built by analogy with a form of TiNb₃O₆, in space group R-3."]}, "run_times": {"this_property": ["HSE06 single point with band energies (10 atoms, 150 k-points, bands at 13 k-points): 2.2 min on 16 vCPUs (AMD EPYC).", "HSE06 single point (10 atoms, 150 k-points): 32 s on 16 vCPUs (AMD EPYC).", "Together these used 44 vCPU-minutes."]}}